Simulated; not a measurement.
{"material": "amorphous SiO₂/largely crystalline HfO₂ with an oxide layer of In", "family": "dipole layers between amorphous silica and largely crystalline hafnia", "design": {"dopant": "In", "codopant": null, "share": 50}, "added_cations_1e14_per_cm2": {"In": 7.26}, "method": "Learned potentials made this structure. NEP89 quenched the two films, and PET-MAD relaxed them, and then, with every mass set to 25 u, melted the middle of the stack at 5000 K, held it at 3200 K for 4.5 ps, cooled it to 1400 K in 9 ps and then to 100 K, and relaxed it. r²SCAN at 500 eV (PAW, Γ point, dipole correction) then relaxed it for up to 12 steps, towards 0.12 eV/Å. Atoms tagged 0 stayed where the potentials put them, and those tagged 2 moved as one body. The undoped stacks' and crystalline oxides' values were calculated beforehand in the DFT code, with the same PAW files. A threshold shift is the vacuum step of a blank, which is the same stack with a layer of HfO₂, less this stack's.", "check_against_measurements": "This method missed its check: for six elements, differences between mean shifts were 0.32 V off, where 0.25 was allowed and predicting no change gives 0.44. That supports a large change's direction, and not its size. The other quantities are unchecked. No measured shift was compared for In.", "limits": "There is no silicon channel, gate metal or fixed charge, and the layer was put at the interface by hand. The potentials have no explicit long-range electrostatics. PET-MAD's energies favour large dipoles more than r²SCAN's do, so it probably exaggerates differences between layers. The slab's free faces can set its gap. The melt's height is fixed by an assumed volume for each oxide, which the added thickness mostly repeats.", "note": "This is one small glass. Its step scatters from glass to glass by 0.6 to 1.2 V, depending on the layer, so only the mean of many is a prediction. A state's shares are as the DFT code divides it among the atoms, and another division would give other shares.", "zero_of_the_shifts": "The blank only adds HfO₂ to HfO₂, which should shift nothing, yet its vacuum step lies 0.26 ± 0.05 V from that of the stack with no layer, for an unknown cause. So the zero of these shifts is unsure by about that much, and those from the blank were mostly more negative than the measured ones. This layer's mean shift is negative from the blank and positive from the stack with no layer, so the calculation doesn't show which way it moves a threshold.", "threshold_shift_of_all_cells_V": {"mean": -0.026, "standard_error": 0.066, "cells": 124, "mean_from_the_stack_with_no_layer": 0.25}, "r2SCAN": {"vacuum_step_hafnia_less_silica_eV": 0.012, "slab_gap_eV": 3.007, "highest_filled_state_shares": {"O": 0.94, "Si": 0.0, "Hf": 0.03, "In": 0.03}, "lowest_empty_state_shares": {"O": 0.56, "Si": 0.06, "Hf": 0.04, "In": 0.34}, "threshold_shift_V": -1.532, "largest_force_left_eV_per_angstrom": 0.255, "dopants": {"In": {"effective_coordination_number": 4.88, "oxygen_bond_angstrom": 2.139, "share_of_its_oxygens_on_Si": 0.41, "share_of_its_oxygens_on_Hf": 0.66}}, "Si_O_Si_bridges": 42, "oxygens_on_one_Si": 12, "O_O_bonds": 0}, "structure_from_the_learned_potentials": {"cell_angstrom": [10.5, 10.5, 29.0], "elements": "O Si O Si O O O Si O O Si Si O O Si Si O Si O Si O O O O O O Si O O Si Si O Si O O O O O O O O O Si O Si Si Si Si O O O O O O O O Si Si O O O O Si Si O O Si O O O O Si O O Hf O Hf O O O O O O O Hf Hf O Hf O O O O O O O O O O O Hf O Hf O O O Hf Hf O Hf O Hf O O O O Hf O O O O O Hf Hf Hf O Hf O Hf O O O O O Hf Hf O Hf Hf Hf O Hf O Hf O O O O O In In In O O In O In O O O In O In In O", "tags": "10011010111001110001011000111001110010000001100101111000100010110011111012112111111111122212211122222221211122212221212122211111222121122221112211111111111111111111", "positions_angstrom": [[4.752, 0.602, 11.15], [8.084, 5.656, 6.584], [2.458, 1.23, 7.78], [8.233, 2.047, 13.012], [4.273, 6.559, 12.378], [4.621, 7.228, 5.489], [4.662, 3.298, 11.686], [8.967, 0.831, 7.168], [2.917, 8.487, 12.537], [4.134, 8.734, 10.439], [1.381, 2.19, 11.093], [7.81, 8.662, 6.785], [7.625, 8.585, 8.418], [8.295, 7.112, 10.398], [3.567, 7.362, 11.14], [7.914, 8.603, 10.004], [8.011, 5.58, 8.212], [2.859, 3.557, 5.751], [8.404, 7.239, 6.257], [7.449, 8.472, 14.654], [5.014, 1.647, 7.227], [8.332, 8.941, 13.252], [0.359, 3.341, 11.388], [6.356, 9.006, 6.153], [0.539, 3.223, 7.948], [4.599, 8.04, 7.952], [5.534, 2.071, 11.238], [9.043, 4.694, 10.419], [5.964, 9.075, 14.406], [5.016, 5.669, 5.903], [3.93, 6.607, 8.378], [6.707, 9.246, 10.832], [1.264, 7.353, 9.225], [2.341, 2.744, 9.906], [9.648, 1.973, 6.22], [4.716, 5.544, 7.481], [0.884, 0.704, 10.591], [10.43, 6.488, 8.936], [6.643, 5.344, 5.819], [5.637, 10.237, 8.742], [2.336, 6.854, 8.136], [2.965, 3.714, 7.362], [6.07, 1.26, 8.374], [6.736, 1.78, 12.343], [5.268, 9.814, 10.282], [10.417, 3.417, 6.43], [4.815, 8.59, 6.423], [9.426, 9.795, 12.494], [9.85, 0.458, 8.463], [9.306, 9.504, 10.621], [8.623, 3.566, 12.667], [0.256, 3.289, 14.17], [1.875, 7.158, 10.753], [3.967, 4.629, 5.156], [7.546, 1.38, 7.726], [0.984, 8.976, 9.028], [1.788, 2.8, 14.122], [3.644, 0.997, 6.638], [3.87, 9.921, 6.208], [9.304, 4.615, 6.199], [2.007, 1.898, 12.606], [1.226, 3.705, 5.447], [8.964, 5.949, 9.461], [9.75, 4.425, 11.866], [8.76, 9.914, 6.38], [3.258, 1.998, 5.391], [0.095, 10.179, 9.628], [3.054, 9.955, 17.768], [6.106, 2.192, 9.703], [10.309, 5.765, 12.516], [9.256, 0.899, 12.438], [2.073, 2.758, 8.315], [4.292, 1.102, 14.011], [3.191, 8.95, 22.022], [5.922, 1.882, 14.712], [1.401, 4.359, 16.709], [1.439, 7.835, 22.308], [1.518, 7.619, 20.147], [5.137, 10.149, 19.694], [10.101, 2.724, 18.042], [8.255, 10.313, 19.274], [8.193, 4.283, 16.632], [4.973, 2.314, 20.158], [2.058, 6.776, 14.732], [4.909, 3.172, 18.22], [3.092, 6.312, 19.636], [1.333, 10.303, 19.903], [10.189, 10.422, 23.41], [8.438, 4.02, 23.837], [4.937, 4.019, 23.844], [5.991, 3.813, 14.402], [8.441, 1.214, 23.786], [1.441, 9.274, 23.834], [4.912, 7.121, 20.052], [8.678, 5.218, 19.581], [5.086, 1.689, 16.487], [10.188, 8.95, 22.021], [8.438, 9.272, 23.836], [4.938, 6.462, 23.787], [3.19, 5.17, 23.413], [10.186, 1.172, 21.826], [3.191, 10.419, 23.413], [1.436, 6.464, 23.779], [8.504, 2.297, 20.196], [1.435, 1.215, 23.783], [10.197, 0.94, 19.53], [8.149, 3.565, 18.613], [2.847, 4.005, 14.229], [6.689, 10.42, 23.413], [3.191, 3.7, 22.022], [8.437, 2.584, 22.311], [10.292, 10.229, 17.845], [6.685, 3.701, 22.023], [3.191, 1.173, 21.831], [4.939, 9.271, 23.84], [1.637, 3.508, 18.615], [6.684, 6.424, 21.831], [2.765, 6.879, 17.7], [6.686, 8.951, 22.021], [1.209, 2.357, 20.163], [10.188, 6.422, 21.826], [8.438, 7.835, 22.31], [6.687, 5.169, 23.415], [10.168, 6.532, 19.751], [3.452, 4.413, 19.121], [8.613, 8.887, 17.825], [8.454, 7.695, 20.212], [3.346, 0.682, 16.254], [1.442, 4.022, 23.836], [3.19, 6.423, 21.829], [4.942, 1.214, 23.789], [6.753, 2.145, 18.225], [8.44, 6.461, 23.78], [2.927, 5.616, 16.111], [6.81, 6.481, 19.592], [10.19, 3.698, 22.021], [4.939, 7.833, 22.312], [1.44, 2.584, 22.309], [10.19, 5.17, 23.41], [0.417, 9.315, 12.823], [6.599, 0.863, 19.808], [4.646, 4.552, 16.768], [4.938, 2.583, 22.313], [6.687, 1.175, 21.829], [3.051, 2.084, 18.002], [4.654, 6.176, 14.974], [1.123, 5.176, 19.569], [8.171, 9.206, 15.924], [10.019, 3.606, 16.017], [1.078, 7.28, 13.032], [6.494, 5.425, 15.84], [7.952, 1.746, 14.563], [7.163, 7.408, 17.904], [2.691, 10.449, 13.221], [6.342, 4.633, 18.855], [4.196, 8.006, 14.235], [1.903, 1.614, 15.211], [3.004, 9.543, 15.078], [10.19, 7.586, 18.016], [1.41, 8.859, 18.249], [4.114, 6.309, 9.935], [4.55, 4.697, 13.19], [3.28, 0.533, 19.735], [7.517, 6.867, 14.778]]}, "structure_after_r2SCAN": {"cell_angstrom": [10.5, 10.5, 29.0], "elements": "O Si O Si O O O Si O O Si Si O O Si Si O Si O Si O O O O O O Si O O Si Si O Si O O O O O O O O O Si O Si Si Si Si O O O O O O O O Si Si O O O O Si Si O O Si O O O O Si O O Hf O Hf O O O O O O O Hf Hf O Hf O O O O O O O O O O O Hf O Hf O O O Hf Hf O Hf O Hf O O O O Hf O O O O O Hf Hf Hf O Hf O Hf O O O O O Hf Hf O Hf Hf Hf O Hf O Hf O O O O O In In In O O In O In O O O In O In In O", "tags": "10011010111001110001011000111001110010000001100101111000100010110011111012112111111111122212211122222221211122212221212122211111222121122221112211111111111111111111", "positions_angstrom": [[4.742, 0.524, 11.148], [8.084, 5.656, 6.584], [2.458, 1.23, 7.78], [8.267, 1.967, 12.991], [4.104, 6.359, 12.392], [4.621, 7.228, 5.489], [4.729, 3.271, 11.661], [8.967, 0.831, 7.168], [2.908, 8.396, 12.437], [4.141, 8.666, 10.425], [1.396, 2.106, 11.071], [7.81, 8.662, 6.785], [7.625, 8.585, 8.418], [8.298, 7.07, 10.4], [3.536, 7.286, 11.154], [7.914, 8.557, 9.996], [8.011, 5.58, 8.212], [2.859, 3.557, 5.751], [8.404, 7.239, 6.257], [7.242, 8.264, 14.482], [5.014, 1.647, 7.227], [8.221, 8.884, 13.226], [0.332, 3.215, 11.345], [6.356, 9.006, 6.153], [0.539, 3.223, 7.948], [4.599, 8.04, 7.952], [5.572, 2.002, 11.295], [9.079, 4.624, 10.345], [5.772, 8.841, 14.116], [5.016, 5.669, 5.903], [3.93, 6.607, 8.378], [6.697, 9.184, 10.816], [1.259, 7.35, 9.218], [2.352, 2.714, 9.899], [9.648, 1.973, 6.22], [4.716, 5.544, 7.481], [0.898, 0.64, 10.556], [10.43, 6.488, 8.936], [6.643, 5.344, 5.819], [5.637, 10.237, 8.742], [2.336, 6.854, 8.136], [2.965, 3.714, 7.362], [6.07, 1.26, 8.374], [6.776, 1.634, 12.367], [5.272, 9.738, 10.248], [10.417, 3.417, 6.43], [4.815, 8.59, 6.423], [9.366, 9.681, 12.495], [9.85, 0.458, 8.463], [9.264, 9.48, 10.57], [8.552, 3.48, 12.545], [0.112, 2.958, 14.03], [1.856, 7.073, 10.718], [3.967, 4.629, 5.156], [7.546, 1.38, 7.726], [0.984, 8.976, 9.028], [1.672, 2.575, 14.046], [3.644, 0.997, 6.638], [3.87, 9.921, 6.208], [9.304, 4.615, 6.199], [2.049, 1.752, 12.542], [1.226, 3.705, 5.447], [8.977, 5.922, 9.458], [9.736, 4.315, 11.806], [8.76, 9.914, 6.38], [3.258, 1.998, 5.391], [0.065, 10.149, 9.624], [2.676, 9.472, 17.574], [6.126, 2.116, 9.747], [10.308, 5.623, 12.487], [9.258, 0.788, 12.444], [2.073, 2.758, 8.315], [4.475, 1.266, 13.719], [2.842, 8.421, 21.861], [5.941, 1.76, 14.807], [1.08, 3.957, 16.578], [1.09, 7.307, 22.147], [1.142, 7.107, 20.012], [4.83, 9.686, 19.421], [9.782, 2.198, 17.849], [7.922, 9.825, 19.148], [8.006, 3.985, 16.591], [4.668, 1.828, 20.008], [2.013, 6.659, 14.666], [4.592, 2.764, 18.103], [2.739, 5.807, 19.522], [1.009, 9.791, 19.745], [9.841, 9.894, 23.249], [8.089, 3.491, 23.676], [4.588, 3.491, 23.683], [5.941, 3.666, 14.512], [8.092, 0.685, 23.624], [1.092, 8.745, 23.673], [4.575, 6.628, 19.896], [8.298, 4.715, 19.561], [4.81, 1.322, 16.398], [9.84, 8.421, 21.86], [8.089, 8.743, 23.675], [4.59, 5.934, 23.626], [2.842, 4.641, 23.252], [9.837, 0.644, 21.665], [2.842, 9.89, 23.252], [1.087, 5.935, 23.618], [8.189, 1.797, 20.039], [1.086, 0.687, 23.622], [9.87, 0.436, 19.398], [7.875, 3.106, 18.479], [2.643, 3.865, 14.144], [6.34, 9.892, 23.252], [2.843, 3.171, 21.861], [8.088, 2.056, 22.15], [9.948, 9.677, 17.716], [6.336, 3.172, 21.862], [2.842, 0.644, 21.67], [4.591, 8.742, 23.679], [1.297, 3.034, 18.449], [6.335, 5.895, 21.67], [2.408, 6.459, 17.625], [6.338, 8.423, 21.86], [0.835, 1.863, 19.99], [9.84, 5.893, 21.665], [8.089, 7.306, 22.149], [6.339, 4.64, 23.254], [9.817, 6.017, 19.594], [3.1, 3.919, 19.072], [8.292, 8.402, 17.739], [8.076, 7.231, 19.973], [3.083, 0.343, 16.245], [1.093, 3.493, 23.675], [2.841, 5.894, 21.668], [4.594, 0.685, 23.628], [6.482, 1.716, 18.061], [8.091, 5.932, 23.619], [2.634, 5.213, 16.011], [6.458, 5.974, 19.459], [9.841, 3.169, 21.86], [4.59, 7.304, 22.15], [1.092, 2.055, 22.148], [9.841, 4.641, 23.248], [0.309, 9.099, 12.712], [6.278, 0.411, 19.633], [4.153, 4.084, 16.686], [4.589, 2.054, 22.152], [6.339, 0.646, 21.668], [2.738, 1.61, 17.956], [4.52, 5.907, 15.086], [0.755, 4.675, 19.403], [7.775, 8.909, 15.894], [9.68, 3.075, 15.818], [1.038, 7.18, 12.969], [6.445, 5.376, 15.908], [8.07, 1.768, 14.593], [6.833, 6.737, 17.616], [3.225, 10.397, 12.921], [6.022, 4.17, 18.686], [4.027, 7.704, 14.252], [1.833, 1.424, 15.145], [3.099, 9.497, 14.792], [9.831, 7.051, 17.849], [1.082, 8.323, 18.106], [4.128, 6.28, 9.924], [4.487, 4.519, 13.276], [2.953, 0.023, 19.59], [7.342, 6.665, 14.534]]}, "run_times": ["melt and quench of 2 cells with the learned potential PET-MAD, 64 runs (164 atoms): 2,241 to 4,167 s each on 4 vCPUs (AMD EPYC, Intel Xeon).", "r²SCAN relaxation, 127 runs (164 atoms): 98 to 1,196 s each on 16 vCPUs (AMD EPYC, Intel Xeon).", "HSE06 single point, 4 runs (164 atoms): 420 to 508 s each on 16 vCPUs (AMD EPYC)."]}